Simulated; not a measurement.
{"formula": "Ca2Pd5Bi3", "space_group": "Cmc2_1", "property": "Bader charges", "method": {"name": "r²SCAN, with Bader's analysis of the density", "program": "our DFT code", "known_error": "In our tests on over 100 crystals, our DFT code's and VASP's mean charges of an element differed by 0.01 e in the median, and by about 0.3 e at most, in perchlorates, where our DFT code's match a calculation with all the electrons."}, "notes": ["Sites are numbered by element in the order of the structure's list, and are given only where an element's atoms differ by 0.05 e or more.", "A Bader charge is not an oxidation state: in a salt it's usually smaller, and in an alloy it also counts how the atoms share the space.", "Our own script averages the atoms' charges, and gives any maximum of the density on a bond between two like atoms of a non-metal or metalloid to those atoms.", "Electrons between the atoms, as in an electride, count as an atom's unless the density has a maximum there.", "The values leave out spin–orbit coupling."], "structure": {"cell": {"a": 4.375, "b": 25.947, "c": 7.616}, "sites": [["Ca", "4a", 0, 0.0189, 0], ["Ca", "4a", 0, 0.3174, 0.0466], ["Pd", "4a", 0, 0.1248, 0.1886], ["Pd", "4a", 0, 0.2025, 0.8811], ["Pd", "4a", 0, 0.2318, 0.3087], ["Pd", "4a", 0, 0.3845, 0.4441], ["Pd", "4a", 0, 0.4628, 0.1861], ["Bi", "4a", 0, 0.1063, 0.71], ["Bi", "4a", 0, 0.2921, 0.6096], ["Bi", "4a", 0, 0.434, 0.8044]], "relaxed_in": "r²SCAN", "starting_structure": "a calculated one from the Alexandria database"}, "values": {"mean_charges_e": {"Ca": 1.41, "Pd": -0.54, "Bi": -0.04}, "charges_of_unlike_sites_e": {"Pd1": -0.42, "Pd2": -0.43, "Pd3": -0.62, "Pd4": -0.44, "Pd5": -0.79, "Bi1": -0.21, "Bi2": 0.31, "Bi3": -0.23}, "mean_basin_volumes_Å3": {"Ca": 14.0, "Pd": 21.3, "Bi": 27.2}}, "ground_state": {"method": "r²SCAN", "program": "our DFT code", "energy_above_hull_meV_per_atom": 34, "magnetic_order": "none"}, "run_times": {"this_property": ["Our DFT code, r²SCAN single point with Bader charges (20 atoms, 288 k-points): 2.2 min on 16 vCPUs (Intel Xeon)."]}}